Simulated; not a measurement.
{"material": "amorphous Ca₀.₈Al₀.₂O₁.₁ on GaN", "family": "amorphous insulators on GaN and silicon carbide", "design": {"channel": "GaN", "host": "Ca", "guest": "Al", "share": 0.2, "nitrogen": 0}, "what": "one periodic stack of amorphous Ca₀.₈Al₀.₂O₁.₁ and GaN(0001), with two interfaces", "formula": "Al12Ca48Ga120H18N120O75", "method": "Quenched from the melt with the learned potential PET-MAD, and partly relaxed in r²SCAN with the channel's inner planes held. The barriers use this stack's line-up, HSE06 edges for the channel, and dielectric-dependent PBE0 edges for the vibrating glass. The channel is two mirrored halves, whose backs are capped with hydrogen and face each other across a gap.", "check_against_measurements": {"summary": "Barriers for holes were compared with 18 photoemission values from three groups, mostly of simple oxides on GaN. A change of insulator within one group's values was 0.63 eV off, against 1.03 eV for predicting no change, but among the metal oxides alone it was hardly better than predicting no change. Barriers for electrons failed the same check (1.6 eV off, no better than no change), and oxynitrides, the interface's own dipole and the other properties are unchecked.", "properties": {"barrier for holes": {"bar": "missed, with an error in a change of 0.63 eV, where 0.5 was allowed and predicting no change gives 1.03", "least_change_taken_as_resolved": "0.65 eV"}}, "failed": {"barrier for electrons": "an error in a change of 1.63 eV, against a bar of 0.50 and 1.60 for predicting no change"}}, "known_limit": "Against 12 measured cases on GaN and SiC, ten of this method's conduction edges were within about 0.8 eV, as often high as low. MgO's was about 3 eV too low, and that of an oxide of Al and Ti 1.5 eV too high. So a change in the barrier for electrons between insulators was no better than predicting none.", "caveats": ["By our own rule, a cell is partly crystallised if its cations' strongest Bragg peak is over half a perfect crystal's. Glassy ones have 0.15 to 0.4 of it, and some lie between.", "The hybrid's gaps of these glasses can miss those of real films by about 2 eV either way. Silica's is 9.9 eV against a measured 8.9 (Afanas'ev and Stesmans, 2000), and MgO's barriers on GaN are 2.3 eV for holes and 0.1 for electrons, against a measured 1.2 and 2.8 (Supardan and colleagues, 2019)."], "quench_ps": 13.8, "partly_crystallised": false, "strongest_bragg_peak_of_the_cations": 0.273, "barriers_ev": {"electrons": 1.287, "holes": 1.037}, "r2scan_gap_at_one_k_point_ev": 1.641, "largest_force_left_ev_angstrom": 0.09, "structure_from_learned_potential": {"lattice_angstrom": [[9.567, 5.524, 0.0], [-9.567, 5.524, 0.0], [0.0, 0.0, 55.539]], "sites_fractional": [["Ga", 0.0029, 0.5013, 0.5066], ["Ga", 0.1692, 0.8309, 0.5046], ["Ga", 0.9979, 0.9944, 0.5048], ["Ga", 0.1691, 0.3341, 0.5052], ["Ga", 0.3346, 0.663, 0.5036], ["Ga", 0.3392, 0.1682, 0.5051], ["Ga", 0.5039, 0.5002, 0.5068], ["Ga", 0.6683, 0.8326, 0.5043], ["Ga", 0.5048, 0.0023, 0.5029], ["Ga", 0.6699, 0.334, 0.5066], ["Ga", 0.839, 0.6679, 0.5039], ["Ga", 0.8331, 0.162, 0.506], ["N", 0.1685, 0.6647, 0.4933], ["N", 0.3353, 0.999, 0.4933], ["N", 0.1663, 0.1631, 0.4945], ["N", 0.3374, 0.4978, 0.4934], ["N", 0.5021, 0.832, 0.4927], ["N", 0.5049, 0.3357, 0.4938], ["N", 0.6693, 0.6667, 0.4938], ["N", 0.8348, 0.9984, 0.4935], ["N", 0.6723, 0.1697, 0.4935], ["N", 0.836, 0.499, 0.4938], ["N", 0.0054, 0.835, 0.4927], ["N", 0.9989, 0.3313, 0.4945], ["Ga", 0.1663, 0.666, 0.4583], ["Ga", 0.333, 0.9998, 0.4583], ["Ga", 0.1666, 0.1661, 0.4588], ["Ga", 0.3343, 0.4994, 0.4584], ["Ga", 0.5002, 0.8329, 0.4579], ["Ga", 0.5012, 0.3343, 0.4589], ["Ga", 0.6663, 0.666, 0.4586], ["Ga", 0.8336, 0.0002, 0.4583], ["Ga", 0.6682, 0.1682, 0.4585], ["Ga", 0.8337, 0.4992, 0.4588], ["Ga", 0.0007, 0.8337, 0.458], ["Ga", 0.9997, 0.3333, 0.4591], ["N", 0.0, 0.5, 0.4469], ["N", 0.1667, 0.8333, 0.4469], ["N", 0.0, 0.0, 0.4469], ["N", 0.1667, 0.3333, 0.4469], ["N", 0.3333, 0.6667, 0.4469], ["N", 0.3333, 0.1667, 0.4469], ["N", 0.5, 0.5, 0.4469], ["N", 0.6667, 0.8333, 0.4469], ["N", 0.5, 0.0, 0.4469], ["N", 0.6667, 0.3333, 0.4469], ["N", 0.8333, 0.6667, 0.4469], ["N", 0.8333, 0.1667, 0.4469], ["Ga", 0.0, 0.5, 0.4117], ["Ga", 0.1667, 0.8333, 0.4117], ["Ga", 0.0, 0.0, 0.4117], ["Ga", 0.1667, 0.3333, 0.4117], ["Ga", 0.3333, 0.6667, 0.4117], ["Ga", 0.3333, 0.1667, 0.4117], ["Ga", 0.5, 0.5, 0.4117], ["Ga", 0.6667, 0.8333, 0.4117], ["Ga", 0.5, 0.0, 0.4117], ["Ga", 0.6667, 0.3333, 0.4117], ["Ga", 0.8333, 0.6667, 0.4117], ["Ga", 0.8333, 0.1667, 0.4117], ["N", 0.1667, 0.6667, 0.4001], ["N", 0.3333, 1.0, 0.4001], ["N", 0.1667, 0.1667, 0.4001], ["N", 0.3333, 0.5, 0.4001], ["N", 0.5, 0.8333, 0.4001], ["N", 0.5, 0.3333, 0.4001], ["N", 0.6667, 0.6667, 0.4001], ["N", 0.8333, 1.0, 0.4001], ["N", 0.6667, 0.1667, 0.4001], ["N", 0.8333, 0.5, 0.4001], ["N", 0.0, 0.8333, 0.4001], ["N", 1.0, 0.3333, 0.4001], ["Ga", 0.1667, 0.6667, 0.3649], ["Ga", 0.3333, 1.0, 0.3649], ["Ga", 0.1667, 0.1667, 0.3649], ["Ga", 0.3333, 0.5, 0.3649], ["Ga", 0.5, 0.8333, 0.3649], ["Ga", 0.5, 0.3333, 0.3649], ["Ga", 0.6667, 0.6667, 0.3649], ["Ga", 0.8333, 1.0, 0.3649], ["Ga", 0.6667, 0.1667, 0.3649], ["Ga", 0.8333, 0.5, 0.3649], ["Ga", 0.0, 0.8333, 0.3649], ["Ga", 1.0, 0.3333, 0.3649], ["N", 0.0, 0.5, 0.3534], ["N", 0.1667, 0.8333, 0.3534], ["N", 0.0, 0.0, 0.3534], ["N", 0.1667, 0.3333, 0.3534], ["N", 0.3333, 0.6667, 0.3534], ["N", 0.3333, 0.1667, 0.3534], ["N", 0.5, 0.5, 0.3534], ["N", 0.6667, 0.8333, 0.3534], ["N", 0.5, 0.0, 0.3534], ["N", 0.6667, 0.3333, 0.3534], ["N", 0.8333, 0.6667, 0.3534], ["N", 0.8333, 0.1667, 0.3534], ["Ga", 0.0, 0.5, 0.3181], ["Ga", 0.1667, 0.8333, 0.3181], ["Ga", 0.0, 0.0, 0.3181], ["Ga", 0.1667, 0.3333, 0.3181], ["Ga", 0.3333, 0.6667, 0.3181], ["Ga", 0.3333, 0.1667, 0.3181], ["Ga", 0.5, 0.5, 0.3181], ["Ga", 0.6667, 0.8333, 0.3181], ["Ga", 0.5, 0.0, 0.3181], ["Ga", 0.6667, 0.3333, 0.3181], ["Ga", 0.8333, 0.6667, 0.3181], ["Ga", 0.8333, 0.1667, 0.3181], ["N", 0.1667, 0.6667, 0.3066], ["N", 0.3333, 1.0, 0.3066], ["N", 0.1667, 0.1667, 0.3066], ["N", 0.3333, 0.5, 0.3066], ["N", 0.5, 0.8333, 0.3066], ["N", 0.5, 0.3333, 0.3066], ["N", 0.6667, 0.6667, 0.3066], ["N", 0.8333, 1.0, 0.3066], ["N", 0.6667, 0.1667, 0.3066], ["N", 0.8333, 0.5, 0.3066], ["N", 0.0, 0.8333, 0.3066], ["N", 1.0, 0.3333, 0.3066], ["H", 0.3333, 1.0, 0.2882], ["H", 0.1667, 0.1667, 0.2882], ["H", 0.3333, 0.5, 0.2882], ["H", 0.5, 0.8333, 0.2882], ["H", 0.6667, 0.6667, 0.2882], ["H", 0.6667, 0.1667, 0.2882], ["H", 0.8333, 0.5, 0.2882], ["H", 0.0, 0.8333, 0.2882], ["H", 1.0, 0.3333, 0.2882], ["Ga", 0.9971, 0.4969, 0.9982], ["Ga", 0.1699, 0.8321, 0.0018], ["Ga", 0.0013, 0.0032, 0.0021], ["Ga", 0.1702, 0.3358, 0.9984], ["Ga", 0.3375, 0.6678, 0.9993], ["Ga", 0.3332, 0.1666, 0.0006], ["Ga", 0.5046, 0.4981, 0.9977], ["Ga", 0.6682, 0.8315, 0.002], ["Ga", 0.4998, 0.0013, 0.0028], ["Ga", 0.6647, 0.3349, 0.9998], ["Ga", 0.8368, 0.6719, 0.0001], ["Ga", 0.8352, 0.1653, 0.9994], ["N", 0.1673, 0.6622, 0.0107], ["N", 0.3327, 0.0006, 0.0126], ["N", 0.1686, 0.1701, 0.0118], ["N", 0.339, 0.5023, 0.0102], ["N", 0.4997, 0.8327, 0.0126], ["N", 0.4992, 0.3327, 0.0119], ["N", 0.6676, 0.6635, 0.0114], ["N", 0.8336, 0.0002, 0.0125], ["N", 0.6696, 0.1699, 0.0114], ["N", 0.8337, 0.5019, 0.0108], ["N", 0.0032, 0.835, 0.0125], ["N", 0.0015, 0.3338, 0.0108], ["Ga", 0.1667, 0.6652, 0.0464], ["Ga", 0.3331, 0.0007, 0.0474], ["Ga", 0.1673, 0.168, 0.0468], ["Ga", 0.3346, 0.5002, 0.0458], ["Ga", 0.4994, 0.8324, 0.0473], ["Ga", 0.5002, 0.3339, 0.0466], ["Ga", 0.6663, 0.6651, 0.0466], ["Ga", 0.8334, 0.0006, 0.0472], ["Ga", 0.6681, 0.168, 0.0467], ["Ga", 0.8337, 0.5002, 0.0462], ["Ga", 0.0, 0.8332, 0.0472], ["Ga", 0.0007, 0.3337, 0.0461], ["N", 0.0, 0.5, 0.0583], ["N", 0.1667, 0.8333, 0.0583], ["N", 0.0, 0.0, 0.0583], ["N", 0.1667, 0.3333, 0.0583], ["N", 0.3333, 0.6667, 0.0583], ["N", 0.3333, 0.1667, 0.0583], ["N", 0.5, 0.5, 0.0583], ["N", 0.6667, 0.8333, 0.0583], ["N", 0.5, 0.0, 0.0583], ["N", 0.6667, 0.3333, 0.0583], ["N", 0.8333, 0.6667, 0.0583], ["N", 0.8333, 0.1667, 0.0583], ["Ga", 0.0, 0.5, 0.0935], ["Ga", 0.1667, 0.8333, 0.0935], ["Ga", 0.0, 0.0, 0.0935], ["Ga", 0.1667, 0.3333, 0.0935], ["Ga", 0.3333, 0.6667, 0.0935], ["Ga", 0.3333, 0.1667, 0.0935], ["Ga", 0.5, 0.5, 0.0935], ["Ga", 0.6667, 0.8333, 0.0935], ["Ga", 0.5, 0.0, 0.0935], ["Ga", 0.6667, 0.3333, 0.0935], ["Ga", 0.8333, 0.6667, 0.0935], ["Ga", 0.8333, 0.1667, 0.0935], ["N", 0.1667, 0.6667, 0.1051], ["N", 0.3333, 1.0, 0.1051], ["N", 0.1667, 0.1667, 0.1051], ["N", 0.3333, 0.5, 0.1051], ["N", 0.5, 0.8333, 0.1051], ["N", 0.5, 0.3333, 0.1051], ["N", 0.6667, 0.6667, 0.1051], ["N", 0.8333, 1.0, 0.1051], ["N", 0.6667, 0.1667, 0.1051], ["N", 0.8333, 0.5, 0.1051], ["N", 0.0, 0.8333, 0.1051], ["N", 1.0, 0.3333, 0.1051], ["Ga", 0.1667, 0.6667, 0.1403], ["Ga", 0.3333, 1.0, 0.1403], ["Ga", 0.1667, 0.1667, 0.1403], ["Ga", 0.3333, 0.5, 0.1403], ["Ga", 0.5, 0.8333, 0.1403], ["Ga", 0.5, 0.3333, 0.1403], ["Ga", 0.6667, 0.6667, 0.1403], ["Ga", 0.8333, 1.0, 0.1403], ["Ga", 0.6667, 0.1667, 0.1403], ["Ga", 0.8333, 0.5, 0.1403], ["Ga", 0.0, 0.8333, 0.1403], ["Ga", 1.0, 0.3333, 0.1403], ["N", 0.0, 0.5, 0.1518], ["N", 0.1667, 0.8333, 0.1518], ["N", 0.0, 0.0, 0.1518], ["N", 0.1667, 0.3333, 0.1518], ["N", 0.3333, 0.6667, 0.1518], ["N", 0.3333, 0.1667, 0.1518], ["N", 0.5, 0.5, 0.1518], ["N", 0.6667, 0.8333, 0.1518], ["N", 0.5, 0.0, 0.1518], ["N", 0.6667, 0.3333, 0.1518], ["N", 0.8333, 0.6667, 0.1518], ["N", 0.8333, 0.1667, 0.1518], ["Ga", 0.0, 0.5, 0.1871], ["Ga", 0.1667, 0.8333, 0.1871], ["Ga", 0.0, 0.0, 0.1871], ["Ga", 0.1667, 0.3333, 0.1871], ["Ga", 0.3333, 0.6667, 0.1871], ["Ga", 0.3333, 0.1667, 0.1871], ["Ga", 0.5, 0.5, 0.1871], ["Ga", 0.6667, 0.8333, 0.1871], ["Ga", 0.5, 0.0, 0.1871], ["Ga", 0.6667, 0.3333, 0.1871], ["Ga", 0.8333, 0.6667, 0.1871], ["Ga", 0.8333, 0.1667, 0.1871], ["N", 0.1667, 0.6667, 0.1986], ["N", 0.3333, 1.0, 0.1986], ["N", 0.1667, 0.1667, 0.1986], ["N", 0.3333, 0.5, 0.1986], ["N", 0.5, 0.8333, 0.1986], ["N", 0.5, 0.3333, 0.1986], ["N", 0.6667, 0.6667, 0.1986], ["N", 0.8333, 1.0, 0.1986], ["N", 0.6667, 0.1667, 0.1986], ["N", 0.8333, 0.5, 0.1986], ["N", 0.0, 0.8333, 0.1986], ["N", 1.0, 0.3333, 0.1986], ["H", 0.3333, 1.0, 0.2169], ["H", 0.1667, 0.1667, 0.2169], ["H", 0.3333, 0.5, 0.2169], ["H", 0.5, 0.8333, 0.2169], ["H", 0.6667, 0.6667, 0.2169], ["H", 0.6667, 0.1667, 0.2169], ["H", 0.8333, 0.5, 0.2169], ["H", 0.0, 0.8333, 0.2169], ["H", 1.0, 0.3333, 0.2169], ["O", 0.8581, 0.4814, 0.6397], ["O", 0.8378, 0.3511, 0.588], ["O", 0.4217, 0.837, 0.5741], ["O", 0.7529, 0.8765, 0.5816], ["Ca", 0.1267, 0.262, 0.61], ["O", 0.4389, 0.6486, 0.6219], ["Al", 0.4499, 0.5936, 0.8722], ["O", 0.9761, 0.1281, 0.5784], ["O", 0.9789, 0.5937, 0.8542], ["O", 0.1698, 0.4899, 0.9189], ["O", 0.5956, 0.6687, 0.8519], ["Ca", 0.5256, 0.4289, 0.9003], ["O", 0.6772, 0.3318, 0.5397], ["Ca", 0.6594, 0.1583, 0.948], ["Ca", 0.1842, 0.6675, 0.5645], ["O", 0.5029, 0.6306, 0.9031], ["O", 0.3467, 0.6764, 0.8662], ["Ca", 0.1653, 0.6554, 0.9434], ["Ca", 0.1587, 0.161, 0.9427], ["Ca", 0.0595, 0.5289, 0.8885], ["O", 0.6447, 0.5263, 0.5943], ["Ca", 0.5054, 0.3346, 0.563], ["O", 0.8587, 0.821, 0.6335], ["O", 0.1736, 0.3391, 0.5377], ["O", 0.2267, 0.6867, 0.6661], ["O", 0.3414, 0.11, 0.8571], ["O", 0.5129, 0.4753, 0.9647], ["O", 0.3704, 0.4109, 0.8707], ["O", 0.9816, 0.493, 0.9649], ["Ca", 0.82, 0.9729, 0.9442], ["Al", 0.4989, 0.8359, 0.5468], ["O", 0.4617, 0.2733, 0.6391], ["Ca", 0.3497, 0.9986, 0.5584], ["O", 0.9894, 0.6456, 0.9166], ["Ca", 0.8428, 0.5103, 0.5605], ["Al", 0.198, 0.7836, 0.644], ["O", 0.3612, 0.3229, 0.9272], ["Al", 0.1058, 0.8212, 0.9076], ["Ca", 0.8989, 0.7366, 0.8536], ["O", 0.9366, 0.5899, 0.6972], ["Ca", 0.1521, 0.2974, 0.8879], ["Al", 0.0207, 0.8352, 0.5532], ["O", 0.5652, 0.5482, 0.6545], ["O", 0.3382, 0.9477, 0.6364], ["Ca", 0.2031, 0.7679, 0.8508], ["O", 0.833, 0.1541, 0.9664], ["Ca", 0.0078, 0.3261, 0.944], ["O", 0.652, 0.8265, 0.9694], ["Ca", 0.7975, 0.3701, 0.7121], ["O", 0.1149, 0.066, 0.6287], ["Ca", 0.3339, 0.4938, 0.5617], ["O", 0.1536, 0.9727, 0.5756], ["Ca", 0.8207, 0.5239, 0.9463], ["O", 0.3552, 0.677, 0.5368], ["Ca", 0.6739, 0.1668, 0.5636], ["O", 0.1489, 0.6983, 0.6154], ["Ca", 0.4542, 0.4447, 0.6172], ["Ca", 0.4538, 0.227, 0.7146], ["O", 0.9481, 0.3134, 0.8749], ["O", 0.315, 0.3053, 0.5876], ["Ca", 0.6701, 0.3246, 0.6166], ["O", 0.3401, 0.1658, 0.9672], ["Ca", 0.1694, 0.1595, 0.5563], ["O", 0.9701, 0.1443, 0.9185], ["Al", 0.1537, 0.0166, 0.8578], ["O", 0.0958, 0.8661, 0.8781], ["Ca", 0.8531, 0.0916, 0.8813], ["Al", 0.8401, 0.9981, 0.5568], ["Ca", 0.5193, 0.8218, 0.8406], ["O", 0.3613, 0.6946, 0.9647], ["O", 0.8272, 0.1307, 0.5397], ["Ca", 0.2218, 0.9189, 0.7999], ["Ca", 0.0876, 0.2341, 0.6799], ["O", 0.9319, 0.7295, 0.579], ["Ca", 0.3651, 0.5162, 0.9403], ["O", 0.0024, 0.9928, 0.9688], ["O", 0.3144, 0.016, 0.7008], ["O", 0.6259, 0.353, 0.8736], ["O", 0.0538, 0.0916, 0.8666], ["Ca", 0.4848, 0.0929, 0.8283], ["O", 0.4904, 0.9849, 0.9697], ["Ca", 0.0295, 0.4639, 0.6156], ["Ca", 0.3963, 0.8142, 0.612], ["Ca", 0.5866, 0.2814, 0.7799], ["O", 0.1302, 0.3826, 0.644], ["O", 0.6215, 0.372, 0.6859], ["O", 0.6503, 0.3162, 0.8205], ["Ca", 0.3363, 0.9977, 0.9437], ["O", 0.5173, 0.9935, 0.5358], ["Ca", 0.7011, 0.6823, 0.5602], ["Al", 0.0075, 0.9331, 0.6502], ["O", 0.5949, 0.0023, 0.869], ["Al", 0.0235, 0.8541, 0.9585], ["O", 0.0429, 0.0165, 0.6772], ["O", 0.0933, 0.9281, 0.9299], ["Al", 0.4989, 0.3784, 0.6663], ["O", 0.1595, 0.4734, 0.5847], ["O", 0.866, 0.706, 0.9666], ["O", 0.6274, 0.2928, 0.7416], ["Ca", 0.4931, 0.3593, 0.8441], ["O", 0.3366, 0.3108, 0.6813], ["O", 0.9687, 0.9639, 0.54], ["Ca", 0.9951, 0.3264, 0.5596], ["O", 0.8663, 0.6903, 0.5362], ["O", 0.2773, 0.8443, 0.9122], ["O", 0.6472, 0.3335, 0.9664], ["Al", 0.5203, 0.8517, 0.9584], ["Ca", 0.79, 0.5903, 0.6704], ["O", 0.1632, 0.833, 0.9683], ["O", 0.0139, 0.5116, 0.5395], ["Ca", 0.1366, 0.8002, 0.6962], ["Ca", 0.8078, 0.3705, 0.8512], ["O", 0.954, 0.3125, 0.6955], ["Ca", 0.3434, 0.5649, 0.6576], ["O", 0.3904, 0.1198, 0.7948], ["O", 0.0916, 0.8986, 0.8322], ["O", 0.5246, 0.2194, 0.926], ["Ca", 0.9684, 0.9428, 0.5979], ["O", 0.5087, 0.1639, 0.5869], ["Ca", 0.503, 0.1342, 0.8867], ["O", 0.351, 0.17, 0.5376], ["O", 0.1591, 0.8261, 0.5381], ["O", 0.5176, 0.5119, 0.54], ["Ca", 0.2871, 0.0877, 0.6661], ["Ca", 0.4633, 0.8189, 0.8993], ["Ca", 0.3178, 0.0976, 0.6102], ["Ca", 0.66, 0.7331, 0.6161], ["O", 0.0621, 0.8064, 0.6551], ["O", 0.3594, 0.8614, 0.8214], ["O", 0.6612, 0.8452, 0.5385], ["Ca", 0.0108, 0.4808, 0.6706], ["Al", 0.4773, 0.3097, 0.951], ["O", 0.179, 0.3421, 0.9657], ["Ca", 0.9261, 0.6696, 0.6174], ["O", 0.5936, 0.9376, 0.9308]]}, "structure_after_r2scan": {"lattice_angstrom": [[9.567, 5.524, 0.0], [-9.567, 5.524, 0.0], [0.0, 0.0, 55.539]], "sites_fractional": [["Ga", 1.0, 0.5017, 0.5064], ["Ga", 0.1652, 0.8313, 0.5048], ["Ga", 0.9939, 0.9943, 0.505], ["Ga", 0.1656, 0.3343, 0.5052], ["Ga", 0.3321, 0.6639, 0.5036], ["Ga", 0.3355, 0.1687, 0.5052], ["Ga", 0.5007, 0.5007, 0.5067], ["Ga", 0.6648, 0.8332, 0.5044], ["Ga", 0.5017, 0.0032, 0.503], ["Ga", 0.6663, 0.3342, 0.5067], ["Ga", 0.8355, 0.6685, 0.5041], ["Ga", 0.8296, 0.1625, 0.506], ["N", 0.166, 0.6659, 0.4935], ["N", 0.3319, 0.9994, 0.4935], ["N", 0.1627, 0.1633, 0.4946], ["N", 0.3342, 0.4984, 0.4935], ["N", 0.4995, 0.8331, 0.4928], ["N", 0.5017, 0.3358, 0.4939], ["N", 0.6663, 0.6676, 0.4939], ["N", 0.8317, 0.9988, 0.4936], ["N", 0.6693, 0.1701, 0.4936], ["N", 0.833, 0.4997, 0.494], ["N", 0.002, 0.8354, 0.4929], ["N", 0.9959, 0.3316, 0.4945], ["Ga", 0.1661, 0.6663, 0.4584], ["Ga", 0.3327, 0.9999, 0.4584], ["Ga", 0.1661, 0.1662, 0.459], ["Ga", 0.334, 0.4994, 0.4585], ["Ga", 0.5001, 0.8332, 0.458], ["Ga", 0.5009, 0.3343, 0.4589], ["Ga", 0.6661, 0.6663, 0.4587], ["Ga", 0.8333, 0.0002, 0.4584], ["Ga", 0.6679, 0.1684, 0.4585], ["Ga", 0.8332, 0.4993, 0.4589], ["Ga", 0.0005, 0.8339, 0.4581], ["Ga", 0.9992, 0.3333, 0.4591], ["N", 0.0, 0.5, 0.4469], ["N", 0.1667, 0.8333, 0.4469], ["N", 0.0, 0.0, 0.4469], ["N", 0.1667, 0.3333, 0.4469], ["N", 0.3333, 0.6667, 0.4469], ["N", 0.3333, 0.1667, 0.4469], ["N", 0.5, 0.5, 0.4469], ["N", 0.6667, 0.8333, 0.4469], ["N", 0.5, 0.0, 0.4469], ["N", 0.6667, 0.3333, 0.4469], ["N", 0.8333, 0.6667, 0.4469], ["N", 0.8333, 0.1667, 0.4469], ["Ga", 0.0, 0.5, 0.4117], ["Ga", 0.1667, 0.8333, 0.4117], ["Ga", 0.0, 0.0, 0.4117], ["Ga", 0.1667, 0.3333, 0.4117], ["Ga", 0.3333, 0.6667, 0.4117], ["Ga", 0.3333, 0.1667, 0.4117], ["Ga", 0.5, 0.5, 0.4117], ["Ga", 0.6667, 0.8333, 0.4117], ["Ga", 0.5, 0.0, 0.4117], ["Ga", 0.6667, 0.3333, 0.4117], ["Ga", 0.8333, 0.6667, 0.4117], ["Ga", 0.8333, 0.1667, 0.4117], ["N", 0.1667, 0.6667, 0.4001], ["N", 0.3333, 1.0, 0.4001], ["N", 0.1667, 0.1667, 0.4001], ["N", 0.3333, 0.5, 0.4001], ["N", 0.5, 0.8333, 0.4001], ["N", 0.5, 0.3333, 0.4001], ["N", 0.6667, 0.6667, 0.4001], ["N", 0.8333, 1.0, 0.4001], ["N", 0.6667, 0.1667, 0.4001], ["N", 0.8333, 0.5, 0.4001], ["N", 0.0, 0.8333, 0.4001], ["N", 1.0, 0.3333, 0.4001], ["Ga", 0.1667, 0.6667, 0.3649], ["Ga", 0.3333, 1.0, 0.3649], ["Ga", 0.1667, 0.1667, 0.3649], ["Ga", 0.3333, 0.5, 0.3649], ["Ga", 0.5, 0.8333, 0.3649], ["Ga", 0.5, 0.3333, 0.3649], ["Ga", 0.6667, 0.6667, 0.3649], ["Ga", 0.8333, 1.0, 0.3649], ["Ga", 0.6667, 0.1667, 0.3649], ["Ga", 0.8333, 0.5, 0.3649], ["Ga", 0.0, 0.8333, 0.3649], ["Ga", 1.0, 0.3333, 0.3649], ["N", 0.0, 0.5, 0.3534], ["N", 0.1667, 0.8333, 0.3534], ["N", 0.0, 0.0, 0.3534], ["N", 0.1667, 0.3333, 0.3534], ["N", 0.3333, 0.6667, 0.3534], ["N", 0.3333, 0.1667, 0.3534], ["N", 0.5, 0.5, 0.3534], ["N", 0.6667, 0.8333, 0.3534], ["N", 0.5, 0.0, 0.3534], ["N", 0.6667, 0.3333, 0.3534], ["N", 0.8333, 0.6667, 0.3534], ["N", 0.8333, 0.1667, 0.3534], ["Ga", 0.0, 0.5, 0.3181], ["Ga", 0.1667, 0.8333, 0.3181], ["Ga", 0.0, 0.0, 0.3181], ["Ga", 0.1667, 0.3333, 0.3181], ["Ga", 0.3333, 0.6667, 0.3181], ["Ga", 0.3333, 0.1667, 0.3181], ["Ga", 0.5, 0.5, 0.3181], ["Ga", 0.6667, 0.8333, 0.3181], ["Ga", 0.5, 0.0, 0.3181], ["Ga", 0.6667, 0.3333, 0.3181], ["Ga", 0.8333, 0.6667, 0.3181], ["Ga", 0.8333, 0.1667, 0.3181], ["N", 0.1667, 0.6667, 0.3066], ["N", 0.3333, 1.0, 0.3066], ["N", 0.1667, 0.1667, 0.3066], ["N", 0.3333, 0.5, 0.3066], ["N", 0.5, 0.8333, 0.3066], ["N", 0.5, 0.3333, 0.3066], ["N", 0.6667, 0.6667, 0.3066], ["N", 0.8333, 1.0, 0.3066], ["N", 0.6667, 0.1667, 0.3066], ["N", 0.8333, 0.5, 0.3066], ["N", 0.0, 0.8333, 0.3066], ["N", 1.0, 0.3333, 0.3066], ["H", 0.3333, 1.0, 0.2882], ["H", 0.1667, 0.1667, 0.2882], ["H", 0.3333, 0.5, 0.2882], ["H", 0.5, 0.8333, 0.2882], ["H", 0.6667, 0.6667, 0.2882], ["H", 0.6667, 0.1667, 0.2882], ["H", 0.8333, 0.5, 0.2882], ["H", 0.0, 0.8333, 0.2882], ["H", 1.0, 0.3333, 0.2882], ["Ga", 0.9964, 0.4968, 0.9983], ["Ga", 0.1694, 0.8321, 0.0018], ["Ga", 0.0007, 0.0035, 0.0023], ["Ga", 0.1698, 0.3361, 0.9983], ["Ga", 0.337, 0.6677, 0.9992], ["Ga", 0.3326, 0.1662, 0.0004], ["Ga", 0.5038, 0.4973, 0.9976], ["Ga", 0.6677, 0.8314, 0.0019], ["Ga", 0.4991, 0.0013, 0.0025], ["Ga", 0.6634, 0.3339, 0.9995], ["Ga", 0.8359, 0.6719, 0.0003], ["Ga", 0.8344, 0.1654, 0.9992], ["N", 0.1671, 0.6623, 0.0107], ["N", 0.3324, 0.0006, 0.0125], ["N", 0.1688, 0.1705, 0.0117], ["N", 0.3388, 0.5025, 0.0101], ["N", 0.4991, 0.8329, 0.0124], ["N", 0.4986, 0.3322, 0.0118], ["N", 0.6665, 0.6632, 0.0114], ["N", 0.8329, 0.0004, 0.0124], ["N", 0.6689, 0.1696, 0.0112], ["N", 0.8325, 0.5014, 0.0106], ["N", 0.0029, 0.8352, 0.0125], ["N", 0.001, 0.3337, 0.0107], ["Ga", 0.1667, 0.6651, 0.0464], ["Ga", 0.3331, 0.0007, 0.0473], ["Ga", 0.1676, 0.1682, 0.0467], ["Ga", 0.3345, 0.5002, 0.0458], ["Ga", 0.4993, 0.8326, 0.0472], ["Ga", 0.5, 0.3337, 0.0466], ["Ga", 0.6661, 0.665, 0.0466], ["Ga", 0.8331, 0.0007, 0.0472], ["Ga", 0.6679, 0.168, 0.0466], ["Ga", 0.8334, 0.5001, 0.0462], ["Ga", 1.0, 0.8333, 0.0472], ["Ga", 0.0005, 0.3335, 0.046], ["N", 0.0, 0.5, 0.0583], ["N", 0.1667, 0.8333, 0.0583], ["N", 0.0, 0.0, 0.0583], ["N", 0.1667, 0.3333, 0.0583], ["N", 0.3333, 0.6667, 0.0583], ["N", 0.3333, 0.1667, 0.0583], ["N", 0.5, 0.5, 0.0583], ["N", 0.6667, 0.8333, 0.0583], ["N", 0.5, 0.0, 0.0583], ["N", 0.6667, 0.3333, 0.0583], ["N", 0.8333, 0.6667, 0.0583], ["N", 0.8333, 0.1667, 0.0583], ["Ga", 0.0, 0.5, 0.0935], ["Ga", 0.1667, 0.8333, 0.0935], ["Ga", 0.0, 0.0, 0.0935], ["Ga", 0.1667, 0.3333, 0.0935], ["Ga", 0.3333, 0.6667, 0.0935], ["Ga", 0.3333, 0.1667, 0.0935], ["Ga", 0.5, 0.5, 0.0935], ["Ga", 0.6667, 0.8333, 0.0935], ["Ga", 0.5, 0.0, 0.0935], ["Ga", 0.6667, 0.3333, 0.0935], ["Ga", 0.8333, 0.6667, 0.0935], ["Ga", 0.8333, 0.1667, 0.0935], ["N", 0.1667, 0.6667, 0.1051], ["N", 0.3333, 1.0, 0.1051], ["N", 0.1667, 0.1667, 0.1051], ["N", 0.3333, 0.5, 0.1051], ["N", 0.5, 0.8333, 0.1051], ["N", 0.5, 0.3333, 0.1051], ["N", 0.6667, 0.6667, 0.1051], ["N", 0.8333, 1.0, 0.1051], ["N", 0.6667, 0.1667, 0.1051], ["N", 0.8333, 0.5, 0.1051], ["N", 0.0, 0.8333, 0.1051], ["N", 1.0, 0.3333, 0.1051], ["Ga", 0.1667, 0.6667, 0.1403], ["Ga", 0.3333, 1.0, 0.1403], ["Ga", 0.1667, 0.1667, 0.1403], ["Ga", 0.3333, 0.5, 0.1403], ["Ga", 0.5, 0.8333, 0.1403], ["Ga", 0.5, 0.3333, 0.1403], ["Ga", 0.6667, 0.6667, 0.1403], ["Ga", 0.8333, 1.0, 0.1403], ["Ga", 0.6667, 0.1667, 0.1403], ["Ga", 0.8333, 0.5, 0.1403], ["Ga", 0.0, 0.8333, 0.1403], ["Ga", 1.0, 0.3333, 0.1403], ["N", 0.0, 0.5, 0.1518], ["N", 0.1667, 0.8333, 0.1518], ["N", 0.0, 0.0, 0.1518], ["N", 0.1667, 0.3333, 0.1518], ["N", 0.3333, 0.6667, 0.1518], ["N", 0.3333, 0.1667, 0.1518], ["N", 0.5, 0.5, 0.1518], ["N", 0.6667, 0.8333, 0.1518], ["N", 0.5, 0.0, 0.1518], ["N", 0.6667, 0.3333, 0.1518], ["N", 0.8333, 0.6667, 0.1518], ["N", 0.8333, 0.1667, 0.1518], ["Ga", 0.0, 0.5, 0.1871], ["Ga", 0.1667, 0.8333, 0.1871], ["Ga", 0.0, 0.0, 0.1871], ["Ga", 0.1667, 0.3333, 0.1871], ["Ga", 0.3333, 0.6667, 0.1871], ["Ga", 0.3333, 0.1667, 0.1871], ["Ga", 0.5, 0.5, 0.1871], ["Ga", 0.6667, 0.8333, 0.1871], ["Ga", 0.5, 0.0, 0.1871], ["Ga", 0.6667, 0.3333, 0.1871], ["Ga", 0.8333, 0.6667, 0.1871], ["Ga", 0.8333, 0.1667, 0.1871], ["N", 0.1667, 0.6667, 0.1986], ["N", 0.3333, 1.0, 0.1986], ["N", 0.1667, 0.1667, 0.1986], ["N", 0.3333, 0.5, 0.1986], ["N", 0.5, 0.8333, 0.1986], ["N", 0.5, 0.3333, 0.1986], ["N", 0.6667, 0.6667, 0.1986], ["N", 0.8333, 1.0, 0.1986], ["N", 0.6667, 0.1667, 0.1986], ["N", 0.8333, 0.5, 0.1986], ["N", 0.0, 0.8333, 0.1986], ["N", 1.0, 0.3333, 0.1986], ["H", 0.3333, 1.0, 0.2169], ["H", 0.1667, 0.1667, 0.2169], ["H", 0.3333, 0.5, 0.2169], ["H", 0.5, 0.8333, 0.2169], ["H", 0.6667, 0.6667, 0.2169], ["H", 0.6667, 0.1667, 0.2169], ["H", 0.8333, 0.5, 0.2169], ["H", 0.0, 0.8333, 0.2169], ["H", 1.0, 0.3333, 0.2169], ["O", 0.8524, 0.5001, 0.6395], ["O", 0.8312, 0.3594, 0.5882], ["O", 0.4143, 0.841, 0.574], ["O", 0.744, 0.8794, 0.582], ["Ca", 0.1124, 0.2658, 0.6099], ["O", 0.4328, 0.6667, 0.6224], ["Al", 0.4394, 0.5891, 0.8705], ["O", 0.9666, 0.1303, 0.5785], ["O", 0.9825, 0.5977, 0.8541], ["O", 0.1699, 0.4911, 0.9186], ["O", 0.5782, 0.6513, 0.8484], ["Ca", 0.5103, 0.4153, 0.898], ["O", 0.6701, 0.333, 0.5399], ["Ca", 0.6568, 0.1558, 0.9471], ["Ca", 0.1818, 0.6704, 0.5639], ["O", 0.4987, 0.6245, 0.901], ["O", 0.3443, 0.6796, 0.8654], ["Ca", 0.1621, 0.6543, 0.9433], ["Ca", 0.1565, 0.1605, 0.9427], ["Ca", 0.0596, 0.5333, 0.8881], ["O", 0.6217, 0.5266, 0.5943], ["Ca", 0.4966, 0.337, 0.5631], ["O", 0.8523, 0.8237, 0.6348], ["O", 0.1663, 0.3402, 0.5378], ["O", 0.2226, 0.7035, 0.6686], ["O", 0.3181, 0.0677, 0.8613], ["O", 0.5098, 0.4724, 0.9647], ["O", 0.3612, 0.4066, 0.8686], ["O", 0.9806, 0.493, 0.965], ["Ca", 0.8202, 0.9739, 0.9443], ["Al", 0.4936, 0.8397, 0.5469], ["O", 0.4488, 0.287, 0.6391], ["Ca", 0.3417, 0.0011, 0.5587], ["O", 0.9819, 0.6393, 0.9171], ["Ca", 0.8381, 0.5135, 0.56], ["Al", 0.2056, 0.8045, 0.6458], ["O", 0.3589, 0.3214, 0.9271], ["Al", 0.0918, 0.8153, 0.9079], ["Ca", 0.8933, 0.7309, 0.8522], ["O", 0.9236, 0.6058, 0.6967], ["Ca", 0.1465, 0.2981, 0.8876], ["Al", 0.0125, 0.8361, 0.5537], ["O", 0.5521, 0.5602, 0.6543], ["O", 0.3441, 0.9668, 0.6375], ["Ca", 0.2103, 0.7938, 0.8531], ["O", 0.8309, 0.1547, 0.9662], ["Ca", 0.0066, 0.3277, 0.9439], ["O", 0.6519, 0.8282, 0.9694], ["Ca", 0.7835, 0.3848, 0.7119], ["O", 0.1047, 0.0737, 0.6286], ["Ca", 0.327, 0.495, 0.5614], ["O", 0.1441, 0.973, 0.5762], ["Ca", 0.8174, 0.5231, 0.9466], ["O", 0.3511, 0.6797, 0.5369], ["Ca", 0.6672, 0.1702, 0.5644], ["O", 0.1544, 0.7124, 0.6178], ["Ca", 0.4319, 0.4525, 0.6172], ["Ca", 0.4412, 0.2419, 0.7143], ["O", 0.9409, 0.3157, 0.8753], ["O", 0.3023, 0.3055, 0.5878], ["Ca", 0.6629, 0.3477, 0.6158], ["O", 0.3378, 0.1632, 0.9669], ["Ca", 0.1605, 0.1603, 0.5566], ["O", 0.9686, 0.1466, 0.9188], ["Al", 0.1363, 0.0097, 0.8596], ["O", 0.0625, 0.8563, 0.8793], ["Ca", 0.8478, 0.0928, 0.8818], ["Al", 0.8316, 0.9996, 0.5567], ["Ca", 0.5148, 0.8293, 0.8401], ["O", 0.36, 0.6937, 0.9644], ["O", 0.8206, 0.1335, 0.5398], ["Ca", 0.2196, 0.9321, 0.8012], ["Ca", 0.0775, 0.2511, 0.6807], ["O", 0.921, 0.7299, 0.5796], ["Ca", 0.3645, 0.5149, 0.9401], ["O", 0.0009, 0.9934, 0.9691], ["O", 0.2983, 0.0284, 0.7014], ["O", 0.6131, 0.3443, 0.8702], ["O", 0.0465, 0.0965, 0.8667], ["Ca", 0.477, 0.1188, 0.8306], ["O", 0.4886, 0.9845, 0.9692], ["Ca", 0.0256, 0.4763, 0.6157], ["Ca", 0.4034, 0.8397, 0.6122], ["Ca", 0.5773, 0.287, 0.7795], ["O", 0.1242, 0.3973, 0.6442], ["O", 0.6103, 0.3865, 0.6856], ["O", 0.6545, 0.3417, 0.8188], ["Ca", 0.3319, 0.9949, 0.9429], ["O", 0.5106, 0.9965, 0.5359], ["Ca", 0.6919, 0.6839, 0.5607], ["Al", 0.9988, 0.9466, 0.6508], ["O", 0.5958, 0.996, 0.8702], ["Al", 0.0209, 0.8539, 0.959], ["O", 0.0226, 0.0324, 0.6771], ["O", 0.0859, 0.925, 0.9303], ["Al", 0.4859, 0.3906, 0.6663], ["O", 0.1526, 0.4762, 0.585], ["O", 0.8637, 0.7058, 0.9669], ["O", 0.6124, 0.3075, 0.741], ["Ca", 0.5231, 0.4177, 0.8405], ["O", 0.3259, 0.3212, 0.682], ["O", 0.9611, 0.9647, 0.5403], ["Ca", 0.9881, 0.3289, 0.5598], ["O", 0.8587, 0.6922, 0.5365], ["O", 0.265, 0.8379, 0.9108], ["O", 0.6436, 0.3297, 0.966], ["Al", 0.5188, 0.851, 0.9583], ["Ca", 0.7763, 0.6039, 0.6698], ["O", 0.1612, 0.8325, 0.9683], ["O", 0.0092, 0.5133, 0.5393], ["Ca", 0.1288, 0.8104, 0.6967], ["Ca", 0.8105, 0.377, 0.8499], ["O", 0.9441, 0.3323, 0.6958], ["Ca", 0.3366, 0.5831, 0.6577], ["O", 0.3822, 0.1379, 0.7971], ["O", 0.0815, 0.8992, 0.8329], ["O", 0.5193, 0.2144, 0.9255], ["Ca", 0.9582, 0.9468, 0.598], ["O", 0.5002, 0.1677, 0.5871], ["Ca", 0.5018, 0.129, 0.8866], ["O", 0.3425, 0.1716, 0.5378], ["O", 0.1513, 0.8277, 0.5384], ["O", 0.5109, 0.5133, 0.5398], ["Ca", 0.2753, 0.0987, 0.6663], ["Ca", 0.4584, 0.8133, 0.8992], ["Ca", 0.3118, 0.1088, 0.6106], ["Ca", 0.6512, 0.7323, 0.6174], ["O", 0.0729, 0.8357, 0.6562], ["O", 0.3652, 0.8848, 0.8228], ["O", 0.6559, 0.8487, 0.5387], ["Ca", 0.0022, 0.498, 0.6706], ["Al", 0.4747, 0.3074, 0.9507], ["O", 0.1781, 0.3427, 0.9656], ["Ca", 0.9408, 0.693, 0.6184], ["O", 0.5893, 0.933, 0.9304]]}, "definitions": "The barrier for holes is the channel's valence edge less the insulator's, and that for electrons is the insulator's conduction edge less the channel's. By our own rule, the glass's valence edge passes over one filled level for every 20 anions, which in oxides usually puts it 0.2 to 0.7 eV under the highest, and with nitrogen can put it further. Its conduction edge passes over up to as many empty levels that are spread over fewer than ten atoms.", "run_times": ["r²SCAN and HSE06 on the channel's crystal (4 atoms): 11 s on 16 vCPUs (Intel Xeon).", "melt, quench and vibrations of the glass with PET-MAD, 6 runs (105 atoms): 868 to 1,106 s each on 4 vCPUs (Intel Xeon).", "r²SCAN relaxation of the glass in the DFT code, 6 runs (105 atoms): 165 to 1,285 s each on 16 vCPUs (AMD EPYC, Intel Xeon).", "levels of the glass in the DFT code, once with HSE06 and twice with dielectric-dependent PBE0, 6 runs (105 atoms): 222 to 807 s each on 16 vCPUs (AMD EPYC, Intel Xeon).", "melt and quench of the insulator on the channel with PET-MAD, 10 runs (303 atoms): 1,253 to 3,545 s each on 16 vCPUs (AMD EPYC).", "r²SCAN relaxation of the stack in the DFT code, 10 runs (393 atoms): 460 to 1,473 s each on 16 vCPUs (AMD EPYC, Intel Xeon)."]}